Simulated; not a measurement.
{"formula": "GdCl2", "space_group": "R3m", "property": "effective masses", "method": {"name": "r²SCAN+rVV10 without spin–orbit coupling or phonons, as the bare bands' conductivity masses, averaged over each edge's carriers at 300 K", "program": "The DFT code and BoltzTraP2 26.3.1"}, "notes": ["A carrier's mass is the harmonic mean over directions.", "The distance to the next band is the least at one k-point, among the states within 0.1 eV of the edge.", "A density-of-states mass is that of one band with both spins which would hold as many carriers.", "Spin–orbit coupling on its heavy atoms can change the masses markedly.", "The moments are held in their order, which a real crystal may have lost at 300 K. Another order, even of nearly the same energy, can halve or double a heavy mass.", "Values are capped at 50 mₑ. A heavier mass is only rough, and the interpolation's noise can make it far too light.", "Coordinates of k are in the reciprocal axes of the conventional cell.", "The remaining notes are on the crystal's structure and ground state.", "r²SCAN+rVV10 can choose the wrong magnetic order, or give one to a crystal that really has none."], "caution": "Some of these results are doubtful; see the notes after them.", "values": {"electron_mass_mₑ": 13, "electron_masses_by_direction_mₑ": {"in the ab plane": 9.1, "along c": "over 50"}, "electron_density_of_states_mass_mₑ": 5.5, "effective_density_of_conduction_states_at_300_K_per_cm3": 3.3e+20, "conduction_bottom_at": "Γ", "distance_to_the_next_conduction_band_of_its_spin_eV": 0.14, "distance_to_the_conduction_bottom_of_the_other_spin_eV": 0.77, "hole_mass_mₑ": 0.63, "hole_masses_by_direction_mₑ": {"in the ab plane": 0.52, "along c": 1.1}, "hole_density_of_states_mass_mₑ": 0.4, "effective_density_of_valence_states_at_300_K_per_cm3": 6.3e+18, "valence_top_at": "zone-boundary point k = (0, 0, 1.5)", "distance_to_the_next_valence_band_of_its_spin_eV": "over 3", "distance_to_the_valence_top_of_the_other_spin_eV": "over 3"}, "structure": {"cell": {"a": 3.731, "c": 19.39}, "sites": [["Gd", "3a", 0, 0, 0], ["Cl", "3a", 0, 0, 0.2432], ["Cl", "3a", 0, 0, 0.4234]], "relaxed_in": "r²SCAN+rVV10", "starting_structure": "a calculated one from the Alexandria database"}, "ground_state": {"method": "r²SCAN+rVV10", "program": "dft", "energy_above_hull_meV_per_atom": 0, "magnetic_order": "ferromagnetic", "kind_of_order_is_decided_in_this_method": false}, "notes_on_the_results": {"notes": ["Electrons, whose edge lies at Γ: 9.08 mₑ in the ab plane and 230 along c, with a harmonic mean of 13.4. Their density-of-states mass, that of one band with both spins which would hold as many carriers as all their valleys do, is 5.53 mₑ. At the edge's own wavevector, the next band of its spin lies 0.34 eV higher. Among the states within 0.1 eV of the edge, that vertical distance falls to about 0.14 eV. The other spin's edge lies about 0.77 eV higher.", "Holes, whose edge lies at the zone-boundary point k = (0, 0, 1.5): 0.52 mₑ in the ab plane and 1.12 along c, with a harmonic mean of 0.63. Their density-of-states mass, that of one band with both spins which would hold as many carriers as all their valleys do, is 0.40 mₑ. At the edge's own wavevector, the next band of its spin lies 4.52 eV lower. Among the states within 0.1 eV of the edge, that vertical distance falls to about 4.42 eV. The other spin's edge lies about 4.27 eV lower.", "HSE06 puts the conduction bottom at zone-boundary point k = (0, 0.5, 1), so the electrons' masses may differ from these.", "The gap of these bands, 0.66 eV, is well under HSE06's, 1.25, so their edges may be other states than the real ones, or have other shapes.", "The remaining notes are on the crystal's structure and ground state.", "The magnetic order is undecided, since the lowest states are too close to rank with confidence.", "The gap depends on the order: in r²SCAN+rVV10 and on the same k-points, another state, with opposed spins and no net moment, has a gap that is 0.27 eV wider.", "At its size, the gap in r²SCAN+rVV10 is typically 20 to 40% too narrow, by our tests, and can be under half the real one."], "on_the_method": {"known_error": "We have no test on magnets or on bands as narrow as its electrons', whose masses depend strongly on the functional, and whose real carriers often hop as small polarons."}}, "run_times": {"this_property": ["r²SCAN+rVV10 single point with band energies, 3 runs (3 atoms, 512 k-points, spin-polarised): from 11 s (bands at 98 k-points) to 13 s (bands at 60 k-points) on 4 vCPUs, summing to 35 s.", "r²SCAN+rVV10 single point with band energies, 2 runs (3 atoms, 512 k-points, bands at 320 k-points, spin-polarised): 9 to 21 s each on 16 vCPUs (Intel Xeon).", "BoltzTraP2, band interpolation and Boltzmann transport (3 atoms, 9 bands, 239 irreducible k-points): 13 s on 4 vCPUs (Intel Xeon).", "Together these used 11 vCPU-minutes."]}}